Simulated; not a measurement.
{"formula": "Ga0.5Rh1.5O3", "space_group": "R-3c", "property": "random alloy", "of": {"alloy": "(Ga1-xRhx)2O3", "x": 0.75}, "method": {"name": "r²SCAN on a special quasirandom cell of 120 atoms, at 0 K and without the entropy of mixing; the gap is HSE06's without spin–orbit coupling, self-consistent on one k-point, plus what a dense mesh adds in the end members, and with degenerate band edges averaged", "program": "The DFT code, and icet 4.0 for the arrangement"}, "notes": ["The distances are means over each shared site's 6 nearest atoms.", "The formation energy is relative to α-Ga, fcc Rh and O₂ molecules.", "Our list of phases has no other structure of this formula, so none was compared.", "Coordinates of k are in the reciprocal axes of the conventional cell."], "caution": "Some of these results are doubtful; see the notes after them.", "values": {"band_gap_eV": 2.92, "band_gap_with_spin_orbit_eV": 2.92, "gap_type": null, "bowing_at_this_x_eV": null, "end_members_gaps_in_this_structure_eV": {"Ga2O3": 4.62, "Rh2O3": 2.53}, "mixing_energy_meV_per_atom": 16.5, "interaction_parameter_eV_per_shared_site": 0.219, "formation_energy_eV_per_atom": -1.166, "density_g_per_cm3": 7.6, "volume_Å3_per_atom": 10.37, "volume_above_vegards_law_percent": 0.3, "mean_nearest_neighbour_distances_Å": {"Ga–O": 2.01, "Rh–O": 2.05}}, "structure": {"cell": {"a": 5.107, "c": 13.776}, "sites": [[{"Ga": 0.25, "Rh": 0.75}, "12c", 0, 0, 0.1499], ["O", "18e", 0.3013, 0, 0.25]], "relaxed_in": "r²SCAN", "starting_structure": "one between the relaxed Ga2O3 and Rh2O3, both begun in the structure of Ga2O3, which is a measured one from the Crystallography Open Database"}, "ground_state": {"method": "r²SCAN", "program": "dft", "energy_above_hull_meV_per_atom": 32}, "notes_on_the_results": {"notes": ["The conduction bottom has only 34% of its weight at zone-boundary point k = (0, 0.5, 1), unlike an end member's, so the gap counts as neither direct nor indirect. It may be narrower in a larger cell.", "The bowing has no value, since a band edge is unlike the end members'. Taken as they stand, the gaps would give 6.36 eV.", "That figure is of the gap from Γ to zone-boundary point k = (0, 0.5, 1), which is 8.85 eV in Ga2O3 and 2.53 in Rh2O3.", "Among measured and predicted phases the hull is of Rh2O3 (Pbcn) and GaRhO3 (P6_3/mmc), and lies 16 meV per atom below the end members in this structure, from which the mixing energy is taken.", "The structure is the supercell's average, in Ga2O3's symmetry, and the atoms lie up to 0.12 Å from its sites. A learned potential took the relaxation's first steps, and DFT finished it."], "on_the_method": {"known_error": "In our tests on 13 compounds of Ru, Rh or Os without moments, to which it gave under 2.3 eV, HSE06's gap was always wider than the measured one, by 0.35 eV on average."}}, "run_times": {"this_property": ["r²SCAN single point, 9 runs (10 atoms): from 5 s (98 k-points, spin-polarised) to 11 s (8×8×8 k-mesh) on 4 vCPUs, summing to 70 s.", "r²SCAN relaxation, 3 runs (10 atoms): from 6 s (98 k-points, 5 steps) to 12 s (6×6×6 k-mesh, 6 steps) on 4 vCPUs, summing to 24 s.", "r²SCAN relaxation (120 atoms, 2×2×2 k-mesh, 5 steps): 1.8 min on 16 vCPUs (AMD EPYC).", "r²SCAN single point with band energies, 7 runs (10 atoms): from 4 s (98 k-points, bands at 24 k-points) to 12 s (6×6×6 k-mesh, bands at 162 k-points) on 4 vCPUs (AMD EPYC), summing to 52 s.", "r²SCAN single point with band energies (120 atoms, 1 k-point, bands at 10 k-points): 56 s on 16 vCPUs (AMD EPYC).", "The learned potential PET-MAD, first guess at the structure, which DFT may not use (10 atoms): 9 s on 4 vCPUs (Intel Xeon).", "The learned potential PET-MAD, relaxations of the shaken end members, with the choice of their supercell (120 atoms): 63 s on 4 vCPUs (AMD EPYC).", "HSE06 single point with band energies, 4 runs (10 atoms, bands at 4 k-points): from 14 s (12 k-points) to 33 s (196 k-points) on 16 vCPUs (AMD EPYC), summing to 79 s.", "icet and the learned potential PET-MAD, search for a special quasirandom structure, and its relaxation to start DFT from (120 atoms): 73 s on 4 vCPUs (AMD EPYC).", "r²SCAN+SOC single point with band energies, 2 runs (10 atoms, 12 k-points, bands at 4 k-points): 11 s each on 4 vCPUs (AMD EPYC).", "HSE06 single point with unfolded bands (120 atoms, 1 k-point, bands at 4 k-points): 42 min on 16 vCPUs (AMD EPYC).", "Together these used 13 vCPU-hours.", "Its runs, timed or not, include those on its pure end members."]}}